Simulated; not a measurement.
{"formula": "InGa2Sb3", "space_group": "Cc", "property": "Mössbauer parameters", "of": {"nucleus": "121Sb"}, "method": {"name": "r²SCAN+rVV10", "program": "dft", "known_error": "In our tests its isomer shifts missed 16 measured ones by 0.5 mm/s on average, and its quadrupole couplings missed 83 measured ones of various elements, three of them Sb's, by 10% in the median."}, "notes": ["The parameters are for atoms at rest. Velocities are for the γ ray of 37.13 keV. The coupling is eQVzz, for the ground level's tabulated quadrupole moment Q of −543 mb (Stone, IAEA, INDC(NDS)-0833, 2021). A site's number counts its element's sites in the structure's order.", "The isomer shift is against InSb, from the density at the nucleus by a straight line that is fitted to the measured shifts of 16 sites. In our tests that line put InSb itself at +0.47 mm/s, and not at zero. How well it ranks similar crystals hasn't been tested.", "Spin–orbit coupling is left out, which can move the gradients at and beside In and Sb. In our tests it moved some heavy elements' by next to nothing, and Bi's in Bi₂Se₃ by over half.", "Where the asymmetry is near 1, the signs and Vzz's axis say little.", "The remaining notes are on the crystal's structure and ground state.", "The ground state's two gaps alone don't show whether spin–orbit coupling has inverted the bands.", "With spin–orbit coupling a gap in r²SCAN+rVV10 is usually too narrow, unless the bands are inverted, so it needn't be nearer the real one than the gap without."], "caution": "The crystal's structure or ground state is in some doubt; see the notes after the results.", "values": {"sites": {"Sb1": {"isomer_shift_mm_per_s": 0.63, "quadrupole_coupling_mm_per_s": 0.83, "Vzz_1e21_V_per_m2": -1.89, "asymmetry": 0.35, "Vzz_axis": "at 73° to its shortest bond (to Ga)"}, "Sb2": {"isomer_shift_mm_per_s": 0.59, "quadrupole_coupling_mm_per_s": 0.85, "Vzz_1e21_V_per_m2": -1.93, "asymmetry": 0.93, "Vzz_axis": "towards a neighbouring In"}, "Sb3": {"isomer_shift_mm_per_s": 0.62, "quadrupole_coupling_mm_per_s": 0.57, "Vzz_1e21_V_per_m2": -1.3, "asymmetry": 0.91, "Vzz_axis": "at 79° to its shortest bond (to Ga)"}}, "mean_isomer_shift_mm_per_s": 0.62}, "structure": {"cell": {"a": 7.64, "b": 13.249, "c": 7.629, "beta": 109.3}, "sites": [["In", "4a", 0, 0.0855, 0], ["Ga", "4a", 0.0002, 0.4168, -0.0002], ["Ga", "4a", 0.4995, 0.246, 0.9993], ["Sb", "4a", 0.3652, 0.4079, 0.1119], ["Sb", "4a", 0.3684, 0.2412, 0.6294], ["Sb", "4a", 0.3898, 0.0817, 0.1312]], "relaxed_in": "r²SCAN+rVV10", "starting_structure": "a calculated one from the Alexandria database"}, "ground_state": {"method": "r²SCAN+rVV10", "program": "dft", "energy_above_hull_meV_per_atom": 7, "magnetic_order": "none"}, "notes_on_the_results": {"notes": ["By Löwdin's projections, Sb1's valence shell holds 1.43 s and 3.44 p electrons, of which the p orbital along the axis of Vzz holds 1.17 electrons, and the two across it 1.13 each on average; Sb2's valence shell holds 1.44 s and 3.39 p electrons, of which the p orbital along the axis of Vzz holds 1.16 electrons, and the two across it 1.11 each on average; Sb3's valence shell holds 1.43 s and 3.39 p electrons, of which the p orbital along the axis of Vzz holds 1.16 electrons, and the two across it 1.12 each on average. These counts move charge from anions to cations, so they compare only between sites with like neighbours, and to about 0.03 electron. In our tests an imbalance of under 0.2 electron followed the gradient poorly. In a few test crystals an s electron was worth about −19 mm/s of shift, and a p electron +1.", "The remaining notes are on the crystal's structure and ground state.", "In r²SCAN+rVV10, a gap as narrow as this crystal's is often half the real one, or less."]}, "run_times": {"this_property": ["r²SCAN+rVV10 single point with electric field gradients (12 atoms, 5×5×5 k-mesh): 17 s on 16 vCPUs (AMD EPYC).", "r²SCAN+rVV10 single point (12 atoms, 5×5×5 k-mesh): 25 s on 16 vCPUs (AMD EPYC).", "Together these used 11 vCPU-minutes."]}}